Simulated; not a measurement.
{"formula": "Ni2Pt8Cu", "space_group": "C2/m", "property": "Bader charges", "method": {"name": "r²SCAN, with Bader's analysis of the density", "program": "our DFT code", "known_error": "In our tests on over 100 crystals, our DFT code's and VASP's mean charges of an element differed by 0.01 e in the median, and by about 0.3 e at most, in perchlorates, where our DFT code's match a calculation with all the electrons."}, "notes": ["Sites are numbered by element in the order of the structure's list, and are given only where an element's atoms differ by 0.05 e or more.", "A Bader charge is not an oxidation state: in a salt it's usually smaller, and in an alloy it also counts how the atoms share the space.", "Our own script averages the atoms' charges, and gives any maximum of the density on a bond between two like atoms of a non-metal or metalloid to those atoms.", "Electrons between the atoms, as in an electride, count as an atom's unless the density has a maximum there.", "The values leave out spin–orbit coupling.", "The remaining notes are on the crystal's structure and ground state.", "r²SCAN can give a metal moments that are too large, or that the real one lacks, and can choose the wrong order."], "values": {"mean_charges_e": {"Ni": 0.52, "Pt": -0.19, "Cu": 0.47}, "charges_of_unlike_sites_e": {"Pt1": -0.2, "Pt2": -0.18, "Pt3": -0.21, "Pt4": -0.16}, "mean_basin_volumes_Å3": {"Ni": 9.9, "Pt": 15.9, "Cu": 10.1}}, "structure": {"cell": {"a": 13.859, "b": 3.86, "c": 6.115, "beta": 106.03}, "sites": [["Ni", "4i", 0.2734, 0, 0.3619], ["Pt", "4i", 0.0971, 0, 0.4568], ["Pt", "4i", 0.181, 0, 0.9209], ["Pt", "4i", 0.3584, 0, 0.8022], ["Pt", "4i", 0.4535, 0, 0.2701], ["Cu", "2a", 0, 0, 0]], "relaxed_in": "r²SCAN", "starting_structure": "a calculated one from the Alexandria database"}, "ground_state": {"method": "r²SCAN", "program": "our DFT code", "energy_above_hull_meV_per_atom": 26, "magnetic_order": "ferromagnetic"}, "run_times": {"this_property": ["Our DFT code, r²SCAN single point with Bader charges (11 atoms, 588 k-points, spin-polarised): 98 s on 16 vCPUs (AMD EPYC)."]}}